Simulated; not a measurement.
{"formula": "CuBS2", "space_group": "P2_1", "property": "lattice thermal conductivity", "of": {"temperature_K": 600}, "method": {"name": "the phonons' Boltzmann equation with three-phonon, four-phonon and isotope scattering, and wave-like tunnelling between branches, on forces from r²SCAN", "program": "The DFT code, phono3py 4.13 and FourPhonon 1.3, with our own scripts for the force constants", "known_error": "In our tests near 300 K, some in PBEsol, crystals that were too anharmonic for this method or had imaginary modes came out at 0.3 to 4 times the measured value."}, "notes": ["The crystal is taken as perfectly ordered, and any mixing of its elements on one kind of site, as in a solid solution, would usually lower the conductivity, and greatly if their masses differ widely.", "An element's sites are numbered in the order in which the structure lists them.", "Wavevectors q are in the reciprocal axes of the conventional cell.", "The remaining notes are on the crystal's structure and ground state.", "r²SCAN puts Cu's and Ag's filled d levels too high, so such a compound's gap is typically 0.6 to 1.1 eV too narrow, and can close."], "caution": "Some of these results are doubtful; see the notes after them.", "structure": {"cell": {"a": 3.927, "b": 4.74, "c": 6.786, "beta": 91.99}, "sites": [["Cu", "2a", 0.2232, 0, 0.1465], ["B", "2a", 0.0788, 0.1446, 0.63], ["S", "2a", 0.1968, 0.3287, 0.3977], ["S", "2a", 0.2686, 0.2554, 0.8613]], "relaxed_in": "r²SCAN", "starting_structure": "a calculated one from the Alexandria database"}, "values": {"conductivity_W_per_m_K": null}, "ground_state": {"method": "r²SCAN", "program": "dft", "energy_above_hull_meV_per_atom": 68, "magnetic_order": "none"}, "notes_on_the_results": {"notes": ["The conductivity isn't settled, since at 600 K the calculated widths of its phonons are on average 8.1% of their frequencies, and we trust this perturbation theory only up to 8%. Without four-phonon scattering, whose calculated rates are unsure once they are so high, the mean width would be 4.6%. The fitted force constants give no imaginary phonon.", "The solution itself came to 0.95 W/(m K), as a mean over directions. That and the figures below may be far off, and count as no values. In our tests, crystals that were too anharmonic mostly came out at 0.4 to 0.9 times their measured conductivities, but CuI at 4 times. The force constants were fitted to the forces in 178 randomly displaced supercells, with Born charges found by perturbation theory with r²SCAN.", "By direction, the solution came to 0.84 W/(m K) along a, 0.99 along b and 1.02 along c, and its principal values are 0.82, 0.99 and 1.05. The lowest lies 19° from a.", "The heat capacity is 2.44 MJ/(m³ K). In displacements as large as classical thermal motion's, the cubic forces are 26% of the harmonic ones. The strongest bonds set that figure, which says little of a loosely held atom. Over all the modes, most of which carry little heat, the phonons' widths are on average 8.1% of their frequencies, and would be 4.6% without four-phonon scattering. Four-phonon collisions make 54% of the scattering of those that carry the heat.", "Half of the heat is carried by phonons below 48 cm⁻¹, and nine tenths below 264, in a spectrum that reaches 900 and whose widest gap runs from 462 to 708. Half is carried by free paths of over 7.3 nm, in modes that hold 0.45% of the heat capacity. Half is carried by phonons that are faster than 2.7 km/s, and half by those that live longer than 2.2 ps. These medians follow whichever modes still carry the heat, so more scattering can raise them.", "By frequency, in steps of 50 cm⁻¹ from zero, the shares of the heat are 52, 25, 9, 2, 2, 2, 1, 2 and 1%, with 4% above 450. By branch, counted from the lowest at each wavevector, the first 6 carry 26, 29, 19, 3, 4 and 3%, and the other 18 together 16%.", "These are the 8 modes with the largest shares of the heat on this mesh of 1,485 wavevectors, each with its number of equivalent wavevectors, its frequency, speed and lifetime, and their joint share: branch 1 at q = (1/15, 0, 0), ×2, 15 cm⁻¹, 3.7 km/s, 43 ps, 6.7%; branch 1 at q = (0, 0, 1/9), ×2, 13 cm⁻¹, 3.0 km/s, 30 ps, 2.8%; branch 2 at q = (1/15, 0, 0), ×2, 20 cm⁻¹, 3.2 km/s, 23 ps, 2.6%; branch 2 at q = (0, 1/11, 0), ×2, 22 cm⁻¹, 3.4 km/s, 16 ps, 2.4%; branch 3 at q = (0, 1/11, 0), ×2, 31 cm⁻¹, 4.5 km/s, 8.6 ps, 2.2%; branch 2 at q = (1/15, 1/11, 0), ×4, 25 cm⁻¹, 2.9 km/s, 12 ps, 2.2%; branch 1 at q = (1/15, 0, −1/9), ×2, 26 cm⁻¹, 4.0 km/s, 12 ps, 1.9%; branch 3 at q = (1/15, 0, 1/9), ×2, 48 cm⁻¹, 6.0 km/s, 5.4 ps, 1.8%. The modes nearest Γ also stand for the longer waves that the mesh misses, so their shares, and those of the lowest frequencies, depend on the mesh. The four-phonon rates are sampled at random, so the lifetime and share of a mode that is scattered mostly that way can be far off.", "It would be 124% higher without four-phonon scattering, 1% higher with one isotope of each element, and the same by relaxation times. The rise without four-phonon scattering is more than those collisions' share suggests, partly since it rests on modes with little other scattering, which are sampled coarsely. Tunnelling between modes gives 27% of it, or 0.26 W/(m K), which is left out of the shares of the heat above. Our own correction for the longest sound waves, which phono3py's mesh samples poorly, gives 11% of the conductivity. In grains of 100 nm, whose walls scatter every phonon, it is 0.83 W/(m K), or 87% as much. Of the heat in those grains, tunnelling aside, half is carried below 57 cm⁻¹ and nine tenths below 337, and the lowest three branches carry 69%. With the bulk crystal's tunnelling, the conductivity within such a grain is 0.69 W/(m K) along a, 0.91 along b and 0.90 along c. Tunnelling isn't calculated again for the mean values without four-phonon scattering, with one isotope of each element and in grains, but is held at 0.26 W/(m K).", "By the fitted force constants, the lowest optical mode at Γ is 84 cm⁻¹, with 76% of its kinetic energy on Cu and 19% on S (14% on S2); and the lowest mode of the waves that double the cell, at q = (0, 0, 1/2), is 46 cm⁻¹, moving the atoms mostly along a, with 66% of its kinetic energy on Cu and 31% on S (24% on S2).", "At 600 K its phonons are strongly damped. Heat then also shifts their frequencies, which is left out, and can change the value by a third or more.", "A separate calculation of its harmonic spectrum, by frozen waves, found no imaginary mode at its own wavevectors.", "The remaining notes are on the crystal's structure and ground state.", "The crystal lies 68 meV per atom above another structure of this formula, one from the Materials Project in space group I-42d."]}, "run_times": {"this_property": ["Drawing of randomly displaced supercells: 2 s on 4 vCPUs (AMD EPYC).", "r²SCAN single point, 120 runs: from 13 s (32 atoms, 2×2×2 k-mesh) to 32 s (24 atoms, 18 k-points) on 4 vCPUs (AMD EPYC), summing to 38 min.", "r²SCAN single point, 62 runs: from 8 s (32 atoms, 18 k-points) to 26 s (40 atoms, 3×3×3 k-mesh) on 16 vCPUs, summing to 12 min.", "r²SCAN DFPT permittivity and Born charges with their ground state (8 atoms, 180 k-points, further k-points of its own for the field's response): 24 s on 16 vCPUs (AMD EPYC).", "phono3py and FourPhonon, phonon Boltzmann transport with three-phonon scattering and randomly sampled four-phonon processes, after a fit of force constants to given forces (8 atoms, 1,485 three-phonon q-points): 5.9 min on 16 vCPUs (AMD EPYC).", "Together these used 7.5 vCPU-hours."]}}